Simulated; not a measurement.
{"title": "A matched pair for the selective deposition of Mo: Mo(CO)₆, with CF₃COOH as the inhibitor, on TiN(100) and on SiO₂", "precursor": "Mo(CO)₆ [hexacarbonylmolybdenum]", "inhibitor": "CF₃COOH [trifluoroacetic acid]", "co-reactant": "H₂ [hydrogen]", "series": ["Selective deposition: each precursor, after CF₃COOH [trifluoroacetic acid], on two surfaces. The first is bare TiN(100), and the second is amorphous SiO₂ with 4.1 OH per nm²", "Selective deposition: Mo(CO)₆ [hexacarbonylmolybdenum], after each inhibitor, on two surfaces. The first is bare TiN(100), and the second is amorphous SiO₂ with 4.1 OH per nm²"], "method": "Plane-wave PAW DFT, on periodic slabs. Learned potentials quenched any glass and proposed the poses and paths, and r²SCAN+rVV10 refined the lowest, so it gives the structures, bond lengths and charges. The other functionals' energies are single points on those structures, with hybrids only where the slab has a gap. A lower pose or path may exist, and only a few sorts of first reaction were searched. On a layer those were up to three sorts at what is left of the surface, and one attack on the inhibitor.", "known_errors": "Such calculations failed our test of whether they predict a measured selectivity. A kinetic rule, which we fixed beforehand, turned their energies into a call of growth on one surface, on the other, or with no selectivity. It was right for 22 of 50 published cases (44%), where always saying “no selectivity” is right for 25. Of the 25 selective cases it got 6 and had 3 backwards, and it called 9 of the other 25 selective. Where all the functionals agreed it was right for 19 of 38. On 24 further cases it got 11, as does that same guess. This tests the slabs, the energies and that rule together, and says nothing of any one energy's accuracy. The simpler comparisons of rates that are given here weren't tested themselves, and neither they nor the methods' agreement should be read as a forecast of whether or where a film grows. Each surface is one small, ideal patch, which is taken to stay as it is. A rate is that of the most reactive site that was found, however scarce, so a face with few such sites can seem as reactive as one with many. Steps, grain boundaries, dirt, later reactions, the precursor's decomposition in the gas and the growth of nuclei are left out, so a ratio of first steps' rates isn't a film's selectivity. This method's transition states missed our check against measurements: r²SCAN+rVV10 put 18 of 19, mostly of small molecules on silicon and metals, lower against the gas than experiments do, and was off by 0.38 eV on average (76% of their mean size, or 3.7 decades in a rate at 250 °C), and rev-vdW-DF2 by 0.30 eV (59%). A second check judged r²SCAN+rVV10's mean errors by pass marks that we fixed beforehand. Its measurements are mostly of small molecules, and its desorptions mostly of weakly bound ones, near 200 K. The 55 free-energy barriers to desorption from metals were 22% off, mostly too high, which passes, but is no better than guessing one value for all (rev-vdW-DF2 was 30% off, mostly too low, and misses). Without Au and Ag r²SCAN+rVV10's error is 32%, which would miss. The 31 on bare oxides and graphite were 18% off, which passes (rev-vdW-DF2 was 29% off, and misses). The 20 prefactors of desorption were 1.5 decades off, mostly too high, which only just passes, but is no better than guessing one value for all. The 16 free-energy barriers to a first reaction on metals were 26% off, mostly too low, which misses (rev-vdW-DF2 was 26% off, mostly too low, and misses). The 14 free-energy barriers to a layer's decomposition on metals were 51% off, mostly too high, which misses, and is no better than guessing one value for all (rev-vdW-DF2 was 50% off, and misses). The worst was four times too high, in a perfect layer that left its fragments no free site, and 3 more layers gave no value. The 10 chances that a precursor reacts at a collision were 4.2 decades off, too high in 8, which misses, and is no better than guessing one value for all (rev-vdW-DF2 was 4.0 decades off, too high in 8, and misses). About half of those references are our estimates from the dose that saturates a face, whereas the calculation is for its best site. The 12 chances that H₂ or CH₄ reacts at a collision with a metal were 1.6 decades off, too high in 12, which passes (rev-vdW-DF2 was 1.0 decades off, too high in 10, and passes). The 43 full layers' densities were 27% off, which misses. On metals the outcome was right for 42 of 43 molecules that react on heating, and 18 of 27 that leave whole, which misses. Another 5 of its slowest cases hadn't ended. No rate was checked for a precursor of Mo, Ru or Hf, on a native oxide, or for any precursor on a layer. The SiO₂ slab isn't in its lowest form. The values here count from the slab as it was prepared, unless they say otherwise.", "definitions": "Energies are electronic ones, in eV, with no zero-point term. A binding energy, a top and a reaction energy count from the surface and the molecule apart, and are negative where they lie lower. A reaction's top is its highest saddle, or what stands in for one, and its products may lie higher still. Its barrier is that top above the whole molecule's bound state, as it's given. No barrier was searched between that state and the gas or a path's start, so the desorption barrier is taken as the binding's size. A reaction's values are those of the site where its path was followed, and its product may lie lower at another. A table of the fastest reaction's rates takes each method's own fastest at each temperature. But on a layer each reaction's way in from the gas was followed too, and gives the top where it's the harder step. A layer's loss counts from the intact layer, with any co-reactant apart. It's that of one of the better-held molecules, so a weaker one may go sooner, and the last ones later. A method that has no value for it is given r²SCAN+rVV10's in the fates. Those and the uptakes are a freshly dosed layer's, before any co-reactant. A star marks what is bound to the surface, and ·H a molecule or ligand that has taken up a hydrogen.", "rates": {"about": "Rates are by transition-state theory, from each named method's energies on r²SCAN+rVV10's structures, with a value for each temperature. The spread is the range of the methods' logarithms. rev-vdW-DF2 and optB88-vdW are close kin, so their agreement shows little. Gases are ideal, with their translation, rigid rotation, symmetry number and spin. Calculated vibrations are r²SCAN+rVV10's harmonic ones, of the whole molecule and of the surface's light atoms that it engages. A small imaginary one counts as real, and any under 50 cm⁻¹ is raised to that. Vibrations from the clean face are r²SCAN+rVV10's harmonic ones for the same sort of state without the inhibitor, so they leave out any entropy that crowding takes. Estimated vibrations come from a rule of ours, which turns a gas's rigid motions into soft vibrations and is fitted to calculated ones, so their prefactors are only typical ones. On 919 calculated states, most of them outside that fit, it misses the free energy's thermal part by 12% on average (about 13-fold in a rate at 280 °C), and by far more with bulky ligands, so it's shifted to match a like calculated state where there is one. For a bulky precursor that is bonded or reacting on an insulator's layer, that shift instead comes from fits of ours to how tightly its structure is held, made on about 4,000 calculated states. With each face left out in turn, they miss those states' thermal part by 5% on average (about threefold in a rate at 250 °C). They're less sure in the most crowded states, and at a top that is no saddle. On a conductor's layer the same fits are used, and are less sure, since they were made on insulators. They're corrected there by half of their mean miss on the clean face, for that precursor or else for others. Every site is taken to cover 0.2 nm², to match the calculated one, to ignore its neighbours and to trap each molecule that strikes it while it's empty. Desorption follows from that by detailed balance. “At once” marks a constant over kT/h, about 10¹³ s⁻¹, where this theory fails and no spread is given. A reaction's rate is how fast an unreacted site is converted for good, if that were its only reaction. A product can fall back until its by-product leaves, or until a further step uses it up, which is assumed to take a second. Only the time that a site spends unreacted is counted, so a rate can exceed that step's. A reaction with no barrier, whose product lies below the bound molecule, is taken straight from the gas, with no wait as that molecule, so its rate is an upper limit. A layer's group that leaves as a molecule counts as lost only once it's in the gas. An H atom that splits off an arriving molecule on a metal is assumed not to return. The rate includes the wait for a molecule, so it can't exceed the collisions, and methods that all reach that limit may still differ on the barrier. Tunnelling, other conformers and a weakly bound molecule's free gliding are left out, so the spread isn't the whole error. These are single steps on an ideal face, and not rates of growth.", "celsius": [150, 250, 350], "pressures_Pa": {"precursor": 10, "inhibitor": 100, "co-reactant": 100}}, "surfaces": {"TiN(100)": {"is": "bare TiN(100)", "work_function_eV": {"r²SCAN+rVV10": 2.79}}, "SiO₂": {"is": "amorphous SiO₂ with 4.1 OH per nm²", "note": "This is one patch of 1.5 nm² of one glass, whose sites differ from each other and from other patches'. It has strained small rings, and hollows about 5 Å deep.", "slab's_band_edges_from_the_vacuum_eV": {"r²SCAN+rVV10": {"highest_filled": -8.15, "lowest_empty": -1.93}, "HSE06-D3(BJ)": {"highest_filled": -9.09, "lowest_empty": -1.75}}}}, "precursor_on_the_clean_surfaces": {"TiN(100)": {"whole_molecule": {"held_by": "2 bonds between its C and the face's Ti and 4 bonds between its O and the face's Ti", "shortest_distances_Å": {"its C to the face's Ti": 2.12, "its O to the face's Ti": 2.11}, "its_most_stretched_bond": "Mo–C, by 9%", "bader_charge_of_the_bound_molecule_e": -1.31, "binding_energy_eV": {"r²SCAN+rVV10": -1.66, "rev-vdW-DF2": -1.1, "optB88-vdW": -1.33, "spread": "0.56 eV (34%)"}, "vibrations": "calculated", "desorption": {"log10_prefactor_per_second_at_250_C": 19.5, "log10_rate_constant_per_second": {"r²SCAN+rVV10": [0.3, 4.0, 6.5], "rev-vdW-DF2": [7.0, 9.4, 11.0], "optB88-vdW": [4.2, 7.2, 9.1], "spread": [6.7, 5.4, 4.5]}}}, "fastest_reaction_by_r²SCAN+rVV10_at_250_C": {"equation": "Mo(CO)₆ → Mo(CO)₅* + CO* (one of its paths)", "doubts": ["Some of these results are doubtful; see the notes after them."], "sort": "scission of its Mo–CO bond", "lengths_at_its_top_Å": {"Mo–C, parting": 2.5}, "bader_charge_of_the_gas's_atoms_at_its_end_e": -1.59, "reaction_energy_eV": {"r²SCAN+rVV10": -2.49, "rev-vdW-DF2": -1.81, "optB88-vdW": -2.11, "spread": "0.68 eV (27%)"}, "vibrations": "calculated", "log10_prefactor_per_second_at_250_C": 13.7, "notes_on_the_results": {"doubts": ["Its saddle is DFT's version of a proposed path's top, and wasn't joined to the reactants and the product, so a higher one may lie on the way.", "Its reaction energy is that of a lower form of the product, to which no way was calculated."]}}, "other_reactions": [{"equation": "Mo(CO)₆ → MoC₆O₆*, with new covalent bonds", "no_result": "DFT followed it, but its top, its product or its rate was unsound, so its values are left out. As calculated it wasn't clearly faster than those that are given, though it might be."}, {"equation": "Mo(CO)₆ → Mo(CO)₅* + CO* (one of its paths)", "doubts": ["Some of these results are doubtful; see the notes after them."], "r²SCAN+rVV10": {"reaction_energy_eV": -2.49}, "notes_on_the_results": {"doubts": ["Its saddle is very loose, or another motion's.", "Its reaction energy is that of a lower form of the product, to which no way was calculated."]}}]}, "SiO₂": {"cell": "1.45 nm², 101 atoms before the gas, 1×1 k-points and 540 eV", "whole_molecule": {"held_by": "2 hydrogen bonds between its O and the face's H", "shortest_distances_Å": {"its O to the face's H": 1.9}, "bader_charge_of_the_bound_molecule_e": 0.0, "binding_energy_eV": {"r²SCAN+rVV10": -0.76, "rev-vdW-DF2": -0.64, "optB88-vdW": -0.95, "HSE06-D3(BJ)": -0.89, "ωB97M-V": -0.78, "spread": "0.31 eV (41%)"}, "vibrations": "calculated", "desorption": {"log10_prefactor_per_second_at_250_C": 17.6, "log10_rate_constant_per_second": {"r²SCAN+rVV10": [9.9, 11.4, 12.3], "rev-vdW-DF2": [11.3, 12.5, "at once"], "optB88-vdW": [7.5, 9.5, 10.8], "HSE06-D3(BJ)": [8.3, 10.1, 11.3], "ωB97M-V": [9.6, 11.1, 12.2], "spread": [3.8, 3.0, null]}}}, "fastest_reaction_by_r²SCAN+rVV10_at_250_C": {"equation": "Mo(CO)₆ → Mo(CO)₅* + CO", "sort": "loss of its CO to the gas", "lengths_at_its_top_Å": {"Mo–C, parting": 3.02, "Mo–O, forming": 2.88}, "reaction_energy_with_the_by_product_in_the_gas_eV": {"r²SCAN+rVV10": 0.25, "rev-vdW-DF2": 0.41, "optB88-vdW": 0.06, "HSE06-D3(BJ)": 0.16, "ωB97M-V": 0.05, "spread": "0.36 eV (144%)"}, "desorption_barrier_of_the_by_product_eV": {"r²SCAN+rVV10": 0.11, "rev-vdW-DF2": 0.09, "optB88-vdW": 0.14, "HSE06-D3(BJ)": 0.12, "ωB97M-V": 0.11, "spread": "0.05 eV (45%)"}, "vibrations": "calculated", "log10_prefactor_per_second_at_250_C": 13.3}}}, "inhibitor_on_the_clean_surfaces": {"TiN(100)": {"whole_molecule": {"held_by": "1 bond between its O and the face's Ti and 1 bond between its C and the face's Ti", "shortest_distances_Å": {"its O to the face's Ti": 1.88, "its C to the face's Ti": 2.25}, "its_most_stretched_bond": "C–O, by 18%", "bader_charge_of_the_bound_molecule_e": -1.21, "binding_energy_eV": {"r²SCAN+rVV10": -1.7, "rev-vdW-DF2": -1.25, "optB88-vdW": -1.49, "spread": "0.45 eV (26%)"}, "vibrations": "calculated", "desorption": {"log10_prefactor_per_second_at_250_C": 18.3, "log10_rate_constant_per_second": {"r²SCAN+rVV10": [-1.4, 2.4, 4.9], "rev-vdW-DF2": [3.8, 6.6, 8.5], "optB88-vdW": [1.0, 4.3, 6.6], "spread": [5.2, 4.2, 3.6]}}}, "fastest_reaction_by_r²SCAN+rVV10_at_250_C": {"equation": "CF₃COOH → O₂CCF₃* + H*, with the H going to the face's N", "doubts": ["Some of these results are doubtful; see the notes after them."], "sort": "scission of its O–H bond at the face's N", "bader_charge_of_the_gas's_atoms_at_its_end_e": -0.46, "vibrations": "calculated", "notes_on_the_results": {"doubts": ["No barrier was found on the path to its product, so its rate is an upper limit."]}}}, "SiO₂": {"cell": "1.45 nm², 101 atoms before the gas, 1×1 k-points and 570 eV", "whole_molecule": {"held_by": "1 hydrogen bond between its H and the face's O and 1 hydrogen bond between its O and the face's H", "shortest_distances_Å": {"its H to the face's O": 1.69, "its O to the face's H": 1.75}, "its_most_stretched_bond": "O–H, by 3%", "bader_charge_of_the_bound_molecule_e": -0.03, "binding_energy_eV": {"r²SCAN+rVV10": -1.03, "rev-vdW-DF2": -0.92, "optB88-vdW": -1.11, "HSE06-D3(BJ)": -0.98, "ωB97M-V": -0.98, "spread": "0.19 eV (18%)"}, "vibrations": "calculated", "desorption": {"log10_prefactor_per_second_at_250_C": 17.8, "log10_rate_constant_per_second": {"r²SCAN+rVV10": [6.7, 8.9, 10.3], "rev-vdW-DF2": [8.0, 9.9, 11.1], "optB88-vdW": [5.7, 8.0, 9.6], "HSE06-D3(BJ)": [7.4, 9.4, 10.7], "ωB97M-V": [7.3, 9.3, 10.7], "spread": [2.3, 1.9, 1.5]}}}, "fastest_reaction_by_r²SCAN+rVV10_at_250_C": {"equation": "OH* + CF₃COOH → O₂CCF₃* + H₂O", "sort": "condensation of its O–H with the face's O–H group", "lengths_at_its_top_Å": {"O–H, parting": 1.35, "Si–O, parting": 1.81, "H–O, forming": 1.08, "Si–O, forming": 1.92}, "reaction_energy_with_the_by_product_in_the_gas_eV": {"r²SCAN+rVV10": 0.11, "rev-vdW-DF2": 0.14, "optB88-vdW": 0.03, "HSE06-D3(BJ)": 0.11, "ωB97M-V": 0.08, "spread": "0.11 eV (100%)"}, "the_same_with_the_product_settled_to_a_lower_form_which_the_rates_do_not_use_eV": {"r²SCAN+rVV10": -0.07, "rev-vdW-DF2": -0.05, "optB88-vdW": -0.14, "HSE06-D3(BJ)": -0.09, "ωB97M-V": -0.08, "spread": "0.09 eV"}, "desorption_barrier_of_the_by_product_eV": {"r²SCAN+rVV10": 0.67, "rev-vdW-DF2": 0.6, "optB88-vdW": 0.65, "HSE06-D3(BJ)": 0.63, "ωB97M-V": 0.59, "spread": "0.08 eV (12%)"}, "vibrations": "calculated", "log10_prefactor_per_second_at_250_C": 11.6}, "other_reactions": [{"equation": "CF₃COOH → O₂CCF₃* + H*, opening one of the face's Si–O bonds", "doubts": ["Some of these results are doubtful; see the notes after them."], "notes_on_the_results": {"doubts": ["At 250 °C its product mostly falls back.", "A path with a saddle 0.30 eV lower was passed over, for its poorer product or its other stages.", "Its reaction energy is that of a lower form of the product, to which no way was calculated."]}}]}}, "inhibitor_layers": {"TiN(100)": {"form": "a layer of C₂O₂F₃ from CF₃COOH, held by O–Ti bonds (CF₃COOH → C₂O₂F₃* + ½ H₂)", "molecules_in_the_cell": 10, "molecules_per_nm2": 5.6, "height_Å": 4.7, "bonds_to_the_face": {"O–Ti": {"for_each_molecule": 2.0, "mean_Å": 2.05}}, "share_of_the_face_hidden_from_above": 0.94, "widest_opening_from_above_Å": 0.9, "widest_opening_with_one_missing_Å": 3.1, "energy_of_adding_the_first_eV": {"r²SCAN+rVV10": -2.78, "rev-vdW-DF2": -2.46, "optB88-vdW": -2.65, "spread": "0.32 eV (12%)"}, "loss_by_heat": {"equation": "C₂F₃O₂* → C₂F₃O* + O*", "doubts": ["An acid's layer on a metal may also decompose by C–F scission, which wasn't searched, and so may go far sooner than this.", "Some of these results are doubtful; see the notes after them."], "reaction_energy_eV": {"r²SCAN+rVV10": 2.43, "rev-vdW-DF2": 2.5, "optB88-vdW": 2.34, "spread": "0.16 eV (7%)"}, "vibrations": "calculated and estimated", "log10_rate_of_crossing_its_top_per_molecule_per_second": {"r²SCAN+rVV10": [-17.6, -11.7, -7.7], "rev-vdW-DF2": [-18.3, -12.3, -8.2], "optB88-vdW": [-16.7, -11.0, -7.1], "spread": [1.6, 1.3, 1.1]}, "notes_on_the_results": {"doubts": ["By r²SCAN+rVV10 at 250 °C its product mostly falls back, so its rate of crossing is an upper limit on its decomposing by this path.", "In C₂F₃O₂* → C₂F₃O* + O* nothing was followed to the gas. Its products lie where the path ended, which may be far above their lowest places. So the molecule may decompose nearly as fast as it crosses that top.", "The layer is crowded, in that its weakest molecule gains 0.4 eV less than a lone one in r²SCAN+rVV10. Any one molecule's loss can relieve that, so a fast loss may only thin the layer."]}}, "loss_by_H₂": {"equation": "C₂F₃O₂* + H₂ → CF₃COOH + H*", "doubts": ["Some of these results are doubtful; see the notes after them."], "note": "In r²SCAN+rVV10 its top is crossed far faster than this, and the rate is set by the escape of what leaves.", "reaction_energy_with_the_by_product_adsorbed_eV": {"r²SCAN+rVV10": 1.51, "rev-vdW-DF2": 1.58, "optB88-vdW": 1.58, "spread": "0.07 eV (5%)"}, "reaction_energy_with_the_by_product_in_the_gas_eV": {"r²SCAN+rVV10": 3.02, "rev-vdW-DF2": 2.64, "optB88-vdW": 2.93, "spread": "0.38 eV (13%)"}, "vibrations": "calculated", "log10_rate_per_molecule_per_second": {"r²SCAN+rVV10": [-26.6, -19.6, -14.9], "rev-vdW-DF2": [-22.0, -15.9, -11.8], "optB88-vdW": [-25.5, -18.7, -14.2], "spread": [4.6, 3.7, 3.1]}, "notes_on_the_results": {"doubts": ["A stretch of its way has no located saddle, and a higher one may lie there.", "The layer is crowded, in that its weakest molecule gains 0.4 eV less than a lone one in r²SCAN+rVV10. Any one molecule's loss can relieve that, so a fast loss may only thin the layer."]}}}, "SiO₂": {"form": "a layer of C₂O₂F₃ from CF₃COOH, held by O–Si bonds, in place of some of the face's OH (CF₃COOH + OH* → C₂O₂F₃* + H₂O)", "molecules_in_the_cell": 5, "molecules_per_nm2": 3.4, "height_Å": 2.2, "bonds_to_the_face": {"O–Si": {"for_each_molecule": 1.0, "mean_Å": 1.66}}, "hydrogen_bonds": {"the face's O–H to its O": {"for_each_molecule": 0.2, "mean_Å": 1.77}}, "share_of_the_face_hidden_from_above": 0.7, "widest_opening_from_above_Å": 3.2, "widest_opening_with_one_missing_Å": 4.5, "face's_protons_left_in_the_cell": {"O–H": 1}, "energy_of_adding_the_first_eV": {"r²SCAN+rVV10": -0.07, "rev-vdW-DF2": -0.05, "optB88-vdW": -0.14, "HSE06-D3(BJ)": -0.09, "ωB97M-V": -0.08, "spread": "0.09 eV"}, "loss_by_heat": {"equation": "C₂F₃O₂* + H* → CF₃COOH", "doubts": ["Some of these results are doubtful; see the notes after them."], "reaction_energy_with_the_by_product_in_the_gas_eV": {"r²SCAN+rVV10": 1.47, "rev-vdW-DF2": 1.15, "optB88-vdW": 1.31, "HSE06-D3(BJ)": 1.39, "ωB97M-V": 1.44, "spread": "0.32 eV (22%)"}, "vibrations": "calculated", "log10_rate_per_molecule_per_second": {"rev-vdW-DF2": [5.5, 7.8, 8.8], "optB88-vdW": [3.5, 6.3, 8.0], "HSE06-D3(BJ)": [2.6, 5.5, 7.2], "ωB97M-V": [2.0, 5.0, 6.7]}, "notes_on_the_results": {"doubts": ["Another proposed path, which might be lower, came to nothing in DFT.", "The step C₂F₃O₂* + H* → CF₃COOH uses up a cell's 1 remaining acidic H, so by itself it can take at most 1 of its 5 molecules, and only thins the layer.", "The layer is crowded, in that its weakest molecule gains 0.3 eV less than a lone one in r²SCAN+rVV10. Any one molecule's loss can relieve that, so a fast loss may only thin the layer."]}}, "loss_by_H₂": {"equation": "C₂F₃O₂* + H₂ → CF₃COOH + H*", "doubts": ["Some of these results are doubtful; see the notes after them."], "reaction_energy_with_the_by_product_in_the_gas_eV": {"r²SCAN+rVV10": 1.09, "rev-vdW-DF2": 0.88, "optB88-vdW": 1.1, "HSE06-D3(BJ)": 0.84, "ωB97M-V": 1.04, "spread": "0.26 eV (24%)"}, "vibrations": "calculated", "log10_rate_per_molecule_per_second": {"r²SCAN+rVV10": [-19.0, -14.8, -12.0], "rev-vdW-DF2": [-18.2, -14.2, -11.4], "optB88-vdW": [-19.4, -15.1, -12.3], "HSE06-D3(BJ)": [-18.9, -14.7, -11.9], "ωB97M-V": [-21.6, -16.9, -13.7], "spread": [3.4, 2.7, 2.3]}, "notes_on_the_results": {"doubts": ["The layer is crowded, in that its weakest molecule gains 0.3 eV less than a lone one in r²SCAN+rVV10. Any one molecule's loss can relieve that, so a fast loss may only thin the layer."]}}}}, "precursor_on_a_full_layer": {"TiN(100)": {"cell": "1.78 nm², with 230 atoms in the slab and its layer, 2×2 k-points and a cutoff of 570 eV", "not_searched": ["The clean face's reaction Mo(CO)₆ → MoC₆O₆*, with new covalent bonds wasn't searched here."], "whole_molecule": {"held_by": "no bond or hydrogen bond, going by distances", "shortest_distances_Å": {"its O to an inhibitor's F": 2.92}, "height_of_its_Mo_above_the_undisturbed_layer's_highest_heavy_atom_Å": 3.9, "bader_charge_of_the_bound_molecule_e": 0.01, "binding_energy_eV": {"r²SCAN+rVV10": -0.35, "rev-vdW-DF2": -0.25, "optB88-vdW": -0.45, "spread": "0.20 eV (57%)"}, "vibrations": "estimated", "desorption": {"log10_rate_constant_per_second": {"r²SCAN+rVV10": ["at once", "at once", "at once"], "rev-vdW-DF2": ["at once", "at once", "at once"], "optB88-vdW": [12.4, "at once", "at once"]}}}}, "SiO₂": {"note": "These take the layer as given, though r²SCAN+rVV10 doesn't show it to stay at 150 or 250 or 350 °C.", "cell": "1.45 nm², with 126 atoms in the slab and its layer, 1×1 k-points and a cutoff of 570 eV", "whole_molecule": {"held_by": "no bond or hydrogen bond, going by distances", "shortest_distances_Å": {"its O to an inhibitor's C": 2.99}, "height_of_its_Mo_above_the_undisturbed_layer's_highest_heavy_atom_Å": 0.1, "bader_charge_of_the_bound_molecule_e": 0.01, "binding_energy_eV": {"r²SCAN+rVV10": -0.62, "rev-vdW-DF2": -0.44, "optB88-vdW": -0.74, "HSE06-D3(BJ)": -0.51, "ωB97M-V": -0.62, "spread": "0.30 eV (48%)"}, "vibrations": "estimated", "desorption": {"log10_prefactor_per_second_at_250_C": 16.4, "log10_rate_constant_per_second": {"r²SCAN+rVV10": [10.4, 11.5, 12.3], "rev-vdW-DF2": [12.5, "at once", "at once"], "optB88-vdW": [8.9, 10.4, 11.3], "HSE06-D3(BJ)": [11.6, 12.6, "at once"], "ωB97M-V": [10.3, 11.5, 12.3], "spread": [3.6, null, null]}}}, "fastest_reaction_by_r²SCAN+rVV10_at_250_C": {"equation": "[C₂F₃O₂]* + Mo(CO)₆ → [C₂F₃O₂]Mo(CO)₅* + CO, where the inhibitor's group is in square brackets", "doubts": ["Some of these results are doubtful; see the notes after them."], "sort": "an attack at a lone pair of the inhibitor's O", "lengths_at_its_top_Å": {"Mo–C, parting": 3.08, "Mo–O, forming": 2.64}, "reaction_energy_with_the_by_product_in_the_gas_eV": {"r²SCAN+rVV10": 0.62, "rev-vdW-DF2": 0.73, "optB88-vdW": 0.44, "HSE06-D3(BJ)": 0.68, "ωB97M-V": 0.53, "spread": "0.29 eV (47%)"}, "desorption_barrier_of_the_by_product_eV": {"r²SCAN+rVV10": 0.15, "rev-vdW-DF2": 0.1, "optB88-vdW": 0.19, "HSE06-D3(BJ)": 0.1, "ωB97M-V": 0.14, "spread": "0.09 eV (60%)"}, "vibrations": "calculated and estimated", "log10_prefactor_per_second_at_250_C": 12.8, "notes_on_the_results": {"doubts": ["Its saddle wasn't followed down to the reactants and the products."]}}, "other_reactions": [{"equation": "Mo(CO)₆ → Mo(CO)₅* + CO", "doubts": ["Some of these results are doubtful; see the notes after them."], "r²SCAN+rVV10": {"reaction_energy_with_the_by_product_in_the_gas_eV": 1.02}, "notes_on_the_results": {"doubts": ["Its saddle wasn't followed down to the reactants and the products."]}}]}}, "precursor_on_a_layer_with_one_molecule_missing": {"TiN(100)": {"cell": "1.78 nm², with 223 atoms in the slab and its layer, 2×2 k-points and a cutoff of 570 eV", "not_searched": ["The clean face's reaction Mo(CO)₆ → MoC₆O₆*, with new covalent bonds wasn't searched here."], "whole_molecule": {"held_by": "no bond or hydrogen bond, going by distances", "shortest_distances_Å": {"its C to an inhibitor's F": 2.97}, "height_of_its_Mo_above_the_undisturbed_layer's_highest_heavy_atom_Å": 2.0, "bader_charge_of_the_bound_molecule_e": 0.02, "binding_energy_eV": {"r²SCAN+rVV10": -0.75, "rev-vdW-DF2": -0.55, "optB88-vdW": -0.88, "spread": "0.33 eV (44%)"}, "vibrations": "estimated", "desorption": {"log10_prefactor_per_second_at_250_C": 16.4, "log10_rate_constant_per_second": {"r²SCAN+rVV10": [8.8, 10.3, 11.2], "rev-vdW-DF2": [11.2, 12.2, 12.9], "optB88-vdW": [7.2, 9.0, 10.2], "spread": [4.0, 3.2, 2.7]}}}}, "SiO₂": {"note": "These take the layer as given, though r²SCAN+rVV10 doesn't show it to stay at 150 or 250 or 350 °C.", "cell": "1.45 nm², with 121 atoms in the slab and its layer, 1×1 k-points and a cutoff of 570 eV", "whole_molecule": {"held_by": "no bond or hydrogen bond, going by distances", "shortest_distances_Å": {"its O to the face's O": 2.81}, "height_of_its_Mo_above_the_undisturbed_layer's_highest_heavy_atom_Å": -0.6, "bader_charge_of_the_bound_molecule_e": 0.0, "binding_energy_eV": {"r²SCAN+rVV10": -0.68, "rev-vdW-DF2": -0.5, "optB88-vdW": -0.81, "HSE06-D3(BJ)": -0.62, "ωB97M-V": -0.69, "spread": "0.31 eV (46%)"}, "vibrations": "estimated", "desorption": {"log10_prefactor_per_second_at_250_C": 16.4, "log10_rate_constant_per_second": {"r²SCAN+rVV10": [9.6, 11.0, 11.8], "rev-vdW-DF2": [11.8, 12.7, "at once"], "optB88-vdW": [8.0, 9.7, 10.7], "HSE06-D3(BJ)": [10.4, 11.6, 12.3], "ωB97M-V": [9.5, 10.9, 11.7], "spread": [3.8, 3.0, null]}}}, "fastest_reaction_by_r²SCAN+rVV10_at_250_C": {"equation": "Mo(CO)₆ → Mo(CO)₅* + CO", "sort": "loss of its CO to the gas", "lengths_at_its_top_Å": {"Mo–C, parting": 3.17, "Mo–O, forming": 2.97}, "reaction_energy_with_the_by_product_in_the_gas_eV": {"r²SCAN+rVV10": 0.6, "rev-vdW-DF2": 0.81, "optB88-vdW": 0.46, "HSE06-D3(BJ)": 0.67, "ωB97M-V": 0.4, "spread": "0.41 eV (68%)"}, "desorption_barrier_of_the_by_product_eV": {"r²SCAN+rVV10": 0.21, "rev-vdW-DF2": 0.18, "optB88-vdW": 0.3, "HSE06-D3(BJ)": 0.2, "ωB97M-V": 0.21, "spread": "0.12 eV (57%)"}, "vibrations": "calculated and estimated", "log10_prefactor_per_second_at_250_C": 12.3}, "other_reactions": [{"equation": "[C₂F₃O₂]* + Mo(CO)₆ → [C₂F₃O₂]Mo(CO)₅* + CO, where the inhibitor's group is in square brackets", "doubts": ["Some of these results are doubtful; see the notes after them."], "r²SCAN+rVV10": {"reaction_energy_with_the_by_product_in_the_gas_eV": 0.81}, "notes_on_the_results": {"doubts": ["Its saddle wasn't followed down to the reactants and the products."]}}]}}, "comparison": {"about": "These are calculated steps on ideal slabs, and no forecast of whether or where a film grows, even where the methods agree. A rule that we built on such steps called 22 of 50 published cases of selective deposition rightly (44%), where always saying “no selectivity” gets 25. What follows comes from the same states as the rates above. The precursor's uptake is how often an empty site gains it for at least a second. Where the bound molecule stays that long, every collision is assumed to count, less any that a calculated saddle before that state turns back. Otherwise it's the collisions times the chance of its likeliest reaction that leaves its central atom there. It has a range where a product can fall back or carry that atom off, or where the whole molecule, if it ignored its neighbours, would fill most sites but leaves within a second, as the further step that uses that state up takes a second or no time. Where r²SCAN+rVV10 has a by-product leave within that second, its calculated exit is the further step, and gives no range. By our own criterion the inhibitor stays where a lone molecule takes the layer's form within 100 s at 100 Pa, and then can't return to the gas within a second. A form that loses an H to a metal, or an acidic one to a bare metallic nitride's N or a metal's adsorbed O (whose hop to the metal is assumed), stays instead unless it's over 0.2 eV uphill in free energy, with that H adsorbed or gone as H₂ at 0.1 Pa, and always where we lack the H's energy. The layer is then taken to be complete, unless heat removes one of its molecules, or takes one over the top of a scission on a metal (other than a β hydrogen's), within a second, which may only thin it, and the precursor then has no rate. Nor has it where a form that wouldn't last crosses such a top, or loses one of two fragments other than H, sooner than it returns to the gas. Otherwise, where no form stays the surface is taken to be clean, though a few molecules may still break there, and where only another form does, whose layer wasn't calculated, the precursor has no rate. A layer is full by our own cut-off on what a further molecule gains, and a missing molecule's site is as it was before the inhibitor came. Further bonds, cross-links and reactions of a molecule's leftover ligands are left out, and only a few sorts of loss were searched. A form that has given off a by-product is assumed not to return, though on a hydroxylated oxide it might, by taking a neighbouring OH's proton.", "the_inhibitor's_fate": {"TiN(100)": {"note": "These leave out a possible way of decomposing, which wasn't searched.", "r²SCAN+rVV10": ["stays", "stays", "stays"], "rev-vdW-DF2": ["stays", "stays", "stays"], "optB88-vdW": ["stays", "stays", "stays"]}, "SiO₂": {"r²SCAN+rVV10": ["reacts too slowly to stay", "reacts too slowly to stay", "is thinned by heat"], "rev-vdW-DF2": ["reacts too slowly to stay", "reacts too slowly to stay", "reacts too slowly to stay"], "optB88-vdW": ["reacts too slowly to stay", "is thinned by heat", "is thinned by heat"], "HSE06-D3(BJ)": ["reacts too slowly to stay", "reacts too slowly to stay", "reacts too slowly to stay"], "ωB97M-V": ["reacts too slowly to stay", "reacts too slowly to stay", "reacts too slowly to stay"]}}, "log10_of_the_precursor's_uptake_on_TiN(100)_over_that_on_SiO₂": {"without the inhibitor": {"r²SCAN+rVV10": [9.9, 8.8, 7.8], "rev-vdW-DF2": [11.5, "7.5 to 9.5", "3.9 to 7.8"], "optB88-vdW": [7.1, 6.4, "3.2 to 6.1"], "spread": [4.4, 3.1, 4.6]}}, "at_250_C": {"the inhibitor": "By r²SCAN+rVV10, on TiN(100) the inhibitor stays, and on SiO₂ it reacts too slowly to stay. On TiN(100) the layer may decompose far sooner than calculated, by a scission that wasn't searched. On SiO₂ the inhibitor would react in about 10^2.0 s, so a longer dose or a slightly lower barrier would leave some of it. By optB88-vdW, on SiO₂ it is thinned by heat.", "without the inhibitor": "By r²SCAN+rVV10, on TiN(100) the precursor is taken up by reacting (Mo(CO)₆ → Mo(CO)₅* + CO* (one of its paths)), at about 10^4 s⁻¹. On TiN(100) part of that reaction's way has no calculated top, so the rate may be too high. On SiO₂ the precursor is taken up by reacting (Mo(CO)₆ → Mo(CO)₅* + CO), at about 10^-5 s⁻¹. Its calculated uptake is at least tenfold faster on TiN(100) by all 3 methods."}}, "run_times": {"about": "Measured hours of all the calculations that this pair draws on, most of which other records share. A card is a GPU.", "programs": ["dft", "dft", "PET-MAD-S 1.6.0", "dft-python", "simple-dftd3 1.7"], "r²SCAN+rVV10": {"core_hours": 2544.97}, "rev-vdW-DF2": {"core_hours": 218.46}, "optB88-vdW": {"core_hours": 256.34}, "HSE06-D3(BJ)": {"core_hours": 45.92, "card_hours": 0.07}, "ωB97M-V": {"core_hours": 243.47, "card_hours": 0.14}, "searches, and other runs": {"core_hours": 1032.85, "card_hours": 0.29}}}